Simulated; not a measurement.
{"formula": "NiPt(BO3)2", "space_group": "R-3", "property": "magnetic ground state among collinear orders", "method": {"name": "r²SCAN+U (U = 2.4 eV on Ni)", "program": "dft", "known_error": "On oxides and halides with a U in our tests, it told rightly whether a magnet has a net moment or is an antiferromagnet in 158 of 184, missed measured ordered moments by 0.3 μB on average, and gave an order to 10 of 11 that really have none. Its competing phases and elements may have used one too. Put on one zero, their energies agreed within 0.13 meV per atom in nine of ten, but about one magnetic run in fifty ended in another state."}, "notes": ["The moments are spins alone, and a site's is that within a sphere whose radius is about 0.4 of its atom's shortest bond.", "The values with spin–orbit coupling rest on a further run, with no atom moved and the spins started along c. All the others leave it out.", "In our tests on oxides of divalent Mn or Ni, the gap in r²SCAN with a U was mostly too narrow, by up to 1.8 eV."], "caution": "Some of these results are doubtful; see the notes after them.", "values": {"magnetic_order": "ferromagnetic", "kind_of_order_is_decided_in_this_method": false, "net_moment_μB_per_formula_unit": 2.0, "magnetisation_T": 0.26, "site_moments_μB": {"Ni": 1.73}, "with_spin_orbit": {"sizes_of_spin_moments_μB": {"Ni": 1.73}, "net_spin_moment_μB_per_formula_unit": 2.0}, "without_it_on_the_same_k_points": {"sizes_of_spin_moments_μB": {"Ni": 1.73}, "net_spin_moment_μB_per_formula_unit": 2.0}, "list_of_orders": [{"order": "spins opposed in 2/3 of the Ni–Ni pairs at 4.65 Å and 2/3 at 5.55 Å", "energy_meV_per_magnetic_atom": -0.1}, {"order": "parallel spins", "energy_meV_per_magnetic_atom": 0}, {"order": "spins opposed in 2/3 of the Ni–Ni pairs at 4.65 Å and 1/3 at 5.55 Å", "energy_meV_per_magnetic_atom": 0.4}, {"order": "spins opposed in none of the Ni–Ni pairs at 4.65 Å and all at 5.55 Å", "energy_meV_per_magnetic_atom": 0.7}]}, "structure": {"cell": {"a": 4.649, "c": 14.558}, "sites": [["Ni", "3a", 0, 0, 0], ["Pt", "3b", 0, 0, 0.5], ["B", "6c", 0, 0, 0.2459], ["O", "18f", 0.0033, 0.2971, 0.2478]], "relaxed_in": "r²SCAN+U (U = 2.4 eV on Ni)", "starting_structure": "a guess, made by putting other elements into another crystal's structure, and relaxing or resizing it with learned potentials"}, "ground_state": {"method": "r²SCAN+U", "program": "dft", "energy_above_hull_meV_per_atom": 0}, "notes_on_the_results": {"notes": ["By their coarse meshes of k-points, the list's energies can be several meV off.", "The lowest orders that were compared lie within 1 meV per magnetic atom of each other, so in this method the crystal would order only below about 10 K, if at all, unless other pairs of spins couple more strongly.", "The magnetic order is undecided, since the lowest states are too close to rank with confidence. One of them has opposed spins and no net moment, and the values are for another.", "No state is clearly lower than this one, of those found from five collinear starts. The list's distances and energies, per Ni, are from rougher runs with fewer k-points, on the structure relaxed from parallel spins. With the full k-points, and relaxed only where that promised a gain, the best other state lies 0.1 meV per Ni lower. That is so slight that parallel spins are shown by convention. The gap depends on the order: in r²SCAN+U and on the same k-points, another state, with opposed spins and no net moment, has a gap that is 0.05 eV wider. In the rougher runs, an opposed order at +0.7 meV per Ni has a gap in r²SCAN+U that is 0.12 eV wider than parallel spins'. The list leaves out the state without moments, which lies at +2639."]}}